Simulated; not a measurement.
{"formula": "Sc5Ir6Ga", "space_group": "Immm", "property": "orbital make-up of the electronic states", "method": {"name": "r²SCAN, with Löwdin's projections of the states", "program": "our DFT code", "known_error": "In our tests on 61 crystals, our DFT code and VASP agreed within 0.05 eV on a centre and 1 point on a share nine times in ten, but another choice of orbitals often changes a share by 10 to 60% of itself, and typically moves a centre by 0.1 eV, or by 0.3 for an early metal's d and 0.7 for a metal's p."}, "notes": ["Our DFT code projects the states on free atoms' orbitals, made orthogonal by Löwdin's method, and our own script averages over energy, so counts and shares are approximate.", "A shell's centre is the mean energy of the middle 80% of its filled states, over all its element's atoms, and its marks are the means around their 10% and 90% points. Its count includes its share of the bonds, so a formally empty shell has one too.", "Energies are from the Fermi level, and states are counted down to −12 eV, or −17 for Sc 3d, Ga 4s and Ga 4p. A shell may have gaps between its marks, so its centre is a mean and needn't be a level. Weight in a distant band can pull a mark far out, and the centre too.", "Densities of states are of both spins, and are converged to about 5%, except beside narrow peaks and in dips. Those at the Fermi level are averaged over about 0.1 eV, so beside a steep edge they take in its tail.", "The rest of the states lies in shells that aren't named, such as most elements' outer s, or in no orbital, as between the atoms. Most metals' empty p shells aren't projected on, so their neighbours' counts and shares take in part of that weight.", "The d shell of Sc is wide enough to take in part of the neighbours' states, so its weight in the filled states and at the Fermi level can be too high.", "These states are calculated without spin–orbit coupling, which would split Ir 5d."], "values": {"filled_shells": {"Sc 3d": {"electrons_per_atom": 1.9, "centre_eV": -3.18, "lower_mark_eV": -5.2, "upper_mark_eV": -1.0}, "Ir 5d": {"electrons_per_atom": 8.1, "centre_eV": -3.22, "lower_mark_eV": -4.8, "upper_mark_eV": -1.8}, "Ga 4s": {"electrons_per_atom": 1.2, "centre_eV": -7.79, "lower_mark_eV": -9.2, "upper_mark_eV": -2.6}, "Ga 4p": {"electrons_per_atom": 2.4, "centre_eV": -4.28, "lower_mark_eV": -6.4, "upper_mark_eV": -1.1}}, "states_at_the_fermi_level_per_eV_per_atom": 0.098, "mean_states_per_eV_per_atom_in_ranges_from_the_fermi_level": {"−1.5 to 0 eV": 0.3, "−0.3 to 0 eV": 0.087, "0 to 0.3 eV": 0.15, "0 to 1.5 eV": 0.58}, "shares_at_the_fermi_level_percent": {"Ir 5d": 54, "Sc 3d": 15, "Ga 4p": 11, "the rest": 20}, "states_at_the_fermi_level_per_eV_per_atom_of_its_element": {"Sc 3d": 0.034, "Ir 5d": 0.11, "Ga 4s": 0.003, "Ga 4p": 0.13}}, "structure": {"cell": {"a": 4.493, "b": 6.356, "c": 13.481}, "sites": [["Sc", "2a", 0, 0, 0], ["Sc", "4i", 0, 0, 0.337], ["Sc", "4j", 0.5, 0, 0.1674], ["Ir", "4h", 0, 0.2477, 0.5], ["Ir", "8l", 0, 0.2519, 0.1652], ["Ga", "2d", 0.5, 0, 0.5]], "relaxed_in": "r²SCAN", "starting_structure": "a calculated one from the Alexandria database"}, "ground_state": {"method": "r²SCAN", "program": "our DFT code", "energy_above_hull_meV_per_atom": 15, "magnetic_order": "none"}, "notes_on_the_results": {"notes": ["Within 1.5 eV of the Fermi level the density of states, per eV and atom and averaged over about 0.1 eV, is highest (0.81) at the upper end of that range. Within 1.5 eV of the Fermi level it is lowest (0.078) at −0.05 eV."]}, "run_times": {"this_property": ["Our DFT code, r²SCAN single point with density of states (12 atoms, 8×8×8 k-mesh, 16×16×16 k-mesh for the density of states): 67 s on 16 vCPUs (AMD EPYC)."]}}